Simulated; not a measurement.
{"series": "Core levels after adsorption of EtSH on hydroxylated HfO₂", "what_changes": "its form and face", "about": "These values are gathered from the members' own records, and the series may have further members that aren't given here. A pair of members is compared in the methods that have both. The methods disagree on it if two put it in opposite orders, each by more than any stated margin, and it's otherwise too close to tell if one is within that margin. Signs are counted likewise. A percentage is null where the mean size is within the margin. Agreement between methods doesn't show that they're right.", "quantities": [{"quantity": "S 2p3/2 binding energy from the clean face's vacuum level, in eV", "methods_and_checks": ["Plane-wave PAW DFT in VASP 6.6.1, as the difference of total energies with and without a core hole, corrected on a surface for the hole's periodic images. Each functional takes the same structure, which r²SCAN+rVV10 in our DFT code relaxed, mostly from a learned potential's proposal. Each element's binding energies are tied to one measured line, so the functionals' agreement on their size shows little, and it's their changes between members that test them. The runs have a frozen core, and on our test molecules r²SCAN's 2p shifts of Al, Si, P and S were on average 6 to 7% larger than all-electron PySCF's, by up to 0.6 eV, and some metals' were off by as large a share or more. A small shift whose initial- and final-state parts nearly cancel can be off by a larger one. A member with unlike atoms of an element gives the sort that its note names. Unless the quantity names an element, that atom can be of another element from one member to the next, as the one that binds comes first. Outside metals each face has its own zero, its vacuum level, so a change of binding energy between faces includes that of their potentials, and spectra wouldn't show it as it stands. Members can differ in their site and coverage, and their own records have the known errors."], "members": [{"member": "hydroxylated monoclinic HfO₂(-111), with 2.3 terminal OH and 2.3 bridging OH per nm²", "note": "2p3/2 of S in EtSH, bonded to H and C, and to Hf of the surface; its sort is unchecked against measurements", "r²SCAN": 168.17, "HSE06": 168.24, "PBEsol": 168.16}, {"member": "hydroxylated monoclinic HfO₂(001), with 7.6 bridging OH per nm²", "note": "2p3/2 of S in EtSH, bonded to H and C, and to Hf of the surface; its sort is unchecked against measurements", "r²SCAN": 169.0, "HSE06": 169.06, "PBEsol": 168.97}, {"member": "amorphous HfO₂ with 6.7 OH per nm²", "note": "2p3/2 of S in EtSH, bonded to H and C, and to Hf of the surface; its sort is unchecked against measurements", "r²SCAN": 168.31, "HSE06": 168.37, "PBEsol": 168.25}], "agreement": {"margin": 0.1, "all methods": {"on_each_member's_sign": {"agree": 3, "disagree": 0}, "on_each_pair's_order": {"agree": 2, "disagree": 0, "too_close_to_tell": 1}}, "HSE06 against r²SCAN": {"on_each_member's_sign": {"agree": 3, "disagree": 0}, "on_each_pair's_order": {"agree": 3, "disagree": 0}, "mean_difference": 0.0633, "mean_absolute_difference_as_percent_of_the_mean_size": 0.0, "mean_absolute_difference_in_changes_between_members_as_percent_of_their_mean_size": 1.2}, "PBEsol against r²SCAN": {"on_each_member's_sign": {"agree": 3, "disagree": 0}, "on_each_pair's_order": {"agree": 2, "disagree": 0, "too_close_to_tell": 1}, "mean_difference": -0.0333, "mean_absolute_difference_as_percent_of_the_mean_size": 0.0, "mean_absolute_difference_in_changes_between_members_as_percent_of_their_mean_size": 6.0}}}, {"quantity": "shift from free EtSH's S bonded to H and C, in eV", "methods_and_checks": ["Plane-wave PAW DFT in VASP 6.6.1, as the difference of total energies with and without a core hole, corrected on a surface for the hole's periodic images. Each functional takes the same structure, which r²SCAN+rVV10 in our DFT code relaxed, mostly from a learned potential's proposal. Each element's binding energies are tied to one measured line, so the functionals' agreement on their size shows little, and it's their changes between members that test them. The runs have a frozen core, and on our test molecules r²SCAN's 2p shifts of Al, Si, P and S were on average 6 to 7% larger than all-electron PySCF's, by up to 0.6 eV, and some metals' were off by as large a share or more. A small shift whose initial- and final-state parts nearly cancel can be off by a larger one. A member with unlike atoms of an element gives the sort that its note names. Unless the quantity names an element, that atom can be of another element from one member to the next, as the one that binds comes first. Outside metals each face has its own zero, its vacuum level, so a change of binding energy between faces includes that of their potentials, and spectra wouldn't show it as it stands. Members can differ in their site and coverage, and their own records have the known errors."], "members": [{"member": "hydroxylated monoclinic HfO₂(-111), with 2.3 terminal OH and 2.3 bridging OH per nm²", "note": "2p3/2 of S in EtSH, bonded to H and C, and to Hf of the surface; counted from free EtSH's S bonded to H and C; its sort is unchecked against measurements", "r²SCAN": -1.0, "HSE06": -0.95, "PBEsol": -1.05}, {"member": "hydroxylated monoclinic HfO₂(001), with 7.6 bridging OH per nm²", "note": "2p3/2 of S in EtSH, bonded to H and C, and to Hf of the surface; counted from free EtSH's S bonded to H and C; its sort is unchecked against measurements", "r²SCAN": -0.17, "HSE06": -0.13, "PBEsol": -0.25}, {"member": "amorphous HfO₂ with 6.7 OH per nm²", "note": "2p3/2 of S in EtSH, bonded to H and C, and to Hf of the surface; counted from free EtSH's S bonded to H and C; its sort is unchecked against measurements", "r²SCAN": -0.86, "HSE06": -0.82, "PBEsol": -0.97}], "agreement": {"margin": 0.1, "all methods": {"on_each_member's_sign": {"agree": 3, "disagree": 0}, "on_each_pair's_order": {"agree": 2, "disagree": 0, "too_close_to_tell": 1}}, "HSE06 against r²SCAN": {"on_each_member's_sign": {"agree": 3, "disagree": 0}, "on_each_pair's_order": {"agree": 3, "disagree": 0}, "mean_difference": 0.0433, "mean_absolute_difference_as_percent_of_the_mean_size": 6.4, "mean_absolute_difference_in_changes_between_members_as_percent_of_their_mean_size": 1.2}, "PBEsol against r²SCAN": {"on_each_member's_sign": {"agree": 3, "disagree": 0}, "on_each_pair's_order": {"agree": 2, "disagree": 0, "too_close_to_tell": 1}, "mean_difference": -0.08, "mean_absolute_difference_as_percent_of_the_mean_size": 11.8, "mean_absolute_difference_in_changes_between_members_as_percent_of_their_mean_size": 7.2}}}, {"quantity": "C 1s binding energy from the clean face's vacuum level, in eV", "methods_and_checks": ["Plane-wave PAW DFT in VASP 6.6.1, as the difference of total energies with and without a core hole, corrected on a surface for the hole's periodic images. Each functional takes the same structure, which r²SCAN+rVV10 in our DFT code relaxed, mostly from a learned potential's proposal. Each element's binding energies are tied to one measured line, so the functionals' agreement on their size shows little, and it's their changes between members that test them. The runs have a frozen core, and on our test molecules r²SCAN's 2p shifts of Al, Si, P and S were on average 6 to 7% larger than all-electron PySCF's, by up to 0.6 eV, and some metals' were off by as large a share or more. A small shift whose initial- and final-state parts nearly cancel can be off by a larger one. A member with unlike atoms of an element gives the sort that its note names. Unless the quantity names an element, that atom can be of another element from one member to the next, as the one that binds comes first. Outside metals each face has its own zero, its vacuum level, so a change of binding energy between faces includes that of their potentials, and spectra wouldn't show it as it stands. Members can differ in their site and coverage, and their own records have the known errors."], "members": [{"member": "hydroxylated monoclinic HfO₂(-111), with 2.3 terminal OH and 2.3 bridging OH per nm²", "note": "1s of C in EtSH, bonded to 2 H, C and S; its sort is unchecked against measurements", "r²SCAN": 290.45, "HSE06": 290.5, "PBEsol": 290.41}, {"member": "hydroxylated monoclinic HfO₂(001), with 7.6 bridging OH per nm²", "note": "1s of C in EtSH, bonded to 2 H, C and S; its sort is unchecked against measurements", "r²SCAN": 290.88, "HSE06": 290.96, "PBEsol": 290.85}, {"member": "amorphous HfO₂ with 6.7 OH per nm²", "note": "1s of C in EtSH, bonded to 2 H, C and S; its sort is unchecked against measurements", "r²SCAN": 290.41, "HSE06": 290.47, "PBEsol": 290.33}], "agreement": {"margin": 0.1, "all methods": {"on_each_member's_sign": {"agree": 3, "disagree": 0}, "on_each_pair's_order": {"agree": 2, "disagree": 0, "too_close_to_tell": 1}}, "HSE06 against r²SCAN": {"on_each_member's_sign": {"agree": 3, "disagree": 0}, "on_each_pair's_order": {"agree": 2, "disagree": 0, "too_close_to_tell": 1}, "mean_difference": 0.0633, "mean_absolute_difference_as_percent_of_the_mean_size": 0.0, "mean_absolute_difference_in_changes_between_members_as_percent_of_their_mean_size": 6.4}, "PBEsol against r²SCAN": {"on_each_member's_sign": {"agree": 3, "disagree": 0}, "on_each_pair's_order": {"agree": 2, "disagree": 0, "too_close_to_tell": 1}, "mean_difference": -0.05, "mean_absolute_difference_as_percent_of_the_mean_size": 0.0, "mean_absolute_difference_in_changes_between_members_as_percent_of_their_mean_size": 10.6}}}, {"quantity": "shift from free EtSH's C bonded to 2 H, C and S, in eV", "methods_and_checks": ["Plane-wave PAW DFT in VASP 6.6.1, as the difference of total energies with and without a core hole, corrected on a surface for the hole's periodic images. Each functional takes the same structure, which r²SCAN+rVV10 in our DFT code relaxed, mostly from a learned potential's proposal. Each element's binding energies are tied to one measured line, so the functionals' agreement on their size shows little, and it's their changes between members that test them. The runs have a frozen core, and on our test molecules r²SCAN's 2p shifts of Al, Si, P and S were on average 6 to 7% larger than all-electron PySCF's, by up to 0.6 eV, and some metals' were off by as large a share or more. A small shift whose initial- and final-state parts nearly cancel can be off by a larger one. A member with unlike atoms of an element gives the sort that its note names. Unless the quantity names an element, that atom can be of another element from one member to the next, as the one that binds comes first. Outside metals each face has its own zero, its vacuum level, so a change of binding energy between faces includes that of their potentials, and spectra wouldn't show it as it stands. Members can differ in their site and coverage, and their own records have the known errors."], "members": [{"member": "hydroxylated monoclinic HfO₂(-111), with 2.3 terminal OH and 2.3 bridging OH per nm²", "note": "1s of C in EtSH, bonded to 2 H, C and S; counted from free EtSH's C bonded to 2 H, C and S; its sort is unchecked against measurements", "r²SCAN": -1.09, "HSE06": -1.05, "PBEsol": -1.17}, {"member": "hydroxylated monoclinic HfO₂(001), with 7.6 bridging OH per nm²", "note": "1s of C in EtSH, bonded to 2 H, C and S; counted from free EtSH's C bonded to 2 H, C and S; its sort is unchecked against measurements", "r²SCAN": -0.65, "HSE06": -0.59, "PBEsol": -0.74}, {"member": "amorphous HfO₂ with 6.7 OH per nm²", "note": "1s of C in EtSH, bonded to 2 H, C and S; counted from free EtSH's C bonded to 2 H, C and S; its sort is unchecked against measurements", "r²SCAN": -1.13, "HSE06": -1.08, "PBEsol": -1.25}], "agreement": {"margin": 0.1, "all methods": {"on_each_member's_sign": {"agree": 3, "disagree": 0}, "on_each_pair's_order": {"agree": 2, "disagree": 0, "too_close_to_tell": 1}}, "HSE06 against r²SCAN": {"on_each_member's_sign": {"agree": 3, "disagree": 0}, "on_each_pair's_order": {"agree": 2, "disagree": 0, "too_close_to_tell": 1}, "mean_difference": 0.05, "mean_absolute_difference_as_percent_of_the_mean_size": 5.2, "mean_absolute_difference_in_changes_between_members_as_percent_of_their_mean_size": 4.2}, "PBEsol against r²SCAN": {"on_each_member's_sign": {"agree": 3, "disagree": 0}, "on_each_pair's_order": {"agree": 2, "disagree": 0, "too_close_to_tell": 1}, "mean_difference": -0.0967, "mean_absolute_difference_as_percent_of_the_mean_size": 10.1, "mean_absolute_difference_in_changes_between_members_as_percent_of_their_mean_size": 8.3}}}, {"quantity": "shift from free EtSH's C bonded to 3 H and C, in eV", "methods_and_checks": ["Plane-wave PAW DFT in VASP 6.6.1, as the difference of total energies with and without a core hole, corrected on a surface for the hole's periodic images. Each functional takes the same structure, which r²SCAN+rVV10 in our DFT code relaxed, mostly from a learned potential's proposal. Each element's binding energies are tied to one measured line, so the functionals' agreement on their size shows little, and it's their changes between members that test them. The runs have a frozen core, and on our test molecules r²SCAN's 2p shifts of Al, Si, P and S were on average 6 to 7% larger than all-electron PySCF's, by up to 0.6 eV, and some metals' were off by as large a share or more. A small shift whose initial- and final-state parts nearly cancel can be off by a larger one. A member with unlike atoms of an element gives the sort that its note names. Unless the quantity names an element, that atom can be of another element from one member to the next, as the one that binds comes first. Outside metals each face has its own zero, its vacuum level, so a change of binding energy between faces includes that of their potentials, and spectra wouldn't show it as it stands. Members can differ in their site and coverage, and their own records have the known errors."], "members": [{"member": "hydroxylated monoclinic HfO₂(-111), with 2.3 terminal OH and 2.3 bridging OH per nm²", "note": "1s of C in EtSH, bonded to 3 H and C; counted from free EtSH's C bonded to 3 H and C; its sort is unchecked against measurements", "r²SCAN": -0.72, "HSE06": -0.7, "PBEsol": -0.79}, {"member": "hydroxylated monoclinic HfO₂(001), with 7.6 bridging OH per nm²", "note": "1s of C in EtSH, bonded to 3 H and C; counted from free EtSH's C bonded to 3 H and C; its sort is unchecked against measurements", "r²SCAN": -0.48, "HSE06": -0.45, "PBEsol": -0.56}, {"member": "amorphous HfO₂ with 6.7 OH per nm²", "note": "1s of C in EtSH, bonded to 3 H and C; counted from free EtSH's C bonded to 3 H and C; its sort is unchecked against measurements", "r²SCAN": -1.17, "HSE06": -1.15, "PBEsol": -1.26}], "agreement": {"margin": 0.1, "all methods": {"on_each_member's_sign": {"agree": 3, "disagree": 0}, "on_each_pair's_order": {"agree": 3, "disagree": 0}}, "HSE06 against r²SCAN": {"on_each_member's_sign": {"agree": 3, "disagree": 0}, "on_each_pair's_order": {"agree": 3, "disagree": 0}, "mean_difference": 0.0233, "mean_absolute_difference_as_percent_of_the_mean_size": 3.0, "mean_absolute_difference_in_changes_between_members_as_percent_of_their_mean_size": 1.4}, "PBEsol against r²SCAN": {"on_each_member's_sign": {"agree": 3, "disagree": 0}, "on_each_pair's_order": {"agree": 3, "disagree": 0}, "mean_difference": -0.08, "mean_absolute_difference_as_percent_of_the_mean_size": 10.1, "mean_absolute_difference_in_changes_between_members_as_percent_of_their_mean_size": 2.9}}}, {"quantity": "shift from the substrate's own line, of a surface atom that the species has changed, in eV", "methods_and_checks": ["Plane-wave PAW DFT in VASP 6.6.1, as the difference of total energies with and without a core hole, corrected on a surface for the hole's periodic images. Each functional takes the same structure, which r²SCAN+rVV10 in our DFT code relaxed, mostly from a learned potential's proposal. Each element's binding energies are tied to one measured line, so the functionals' agreement on their size shows little, and it's their changes between members that test them. The runs have a frozen core, and on our test molecules r²SCAN's 2p shifts of Al, Si, P and S were on average 6 to 7% larger than all-electron PySCF's, by up to 0.6 eV, and some metals' were off by as large a share or more. A small shift whose initial- and final-state parts nearly cancel can be off by a larger one. A member with unlike atoms of an element gives the sort that its note names. Unless the quantity names an element, that atom can be of another element from one member to the next, as the one that binds comes first. Outside metals each face has its own zero, its vacuum level, so a change of binding energy between faces includes that of their potentials, and spectra wouldn't show it as it stands. Members can differ in their site and coverage, and their own records have the known errors."], "members": [{"member": "hydroxylated monoclinic HfO₂(-111), with 2.3 terminal OH and 2.3 bridging OH per nm²", "note": "4f7/2 of surface Hf bonded to 6 O, and to S of the species; its sort is unchecked against measurements", "r²SCAN": 0.1, "HSE06": 0.12, "PBEsol": 0.1}, {"member": "hydroxylated monoclinic HfO₂(001), with 7.6 bridging OH per nm²", "note": "4f7/2 of surface Hf bonded to 6 O, and to S of the species; its sort is unchecked against measurements", "r²SCAN": -0.06, "HSE06": -0.05, "PBEsol": -0.05}, {"member": "amorphous HfO₂ with 6.7 OH per nm²", "note": "4f7/2 of surface Hf bonded to 6 O, and to S of the species; its sort is unchecked against measurements", "r²SCAN": 0.21, "HSE06": 0.23, "PBEsol": 0.19}], "agreement": {"margin": 0.1, "all methods": {"on_each_member's_sign": {"agree": 1, "disagree": 0, "too_close_to_tell": 2}, "on_each_pair's_order": {"agree": 2, "disagree": 0, "too_close_to_tell": 1}}, "HSE06 against r²SCAN": {"on_each_member's_sign": {"agree": 1, "disagree": 0, "too_close_to_tell": 2}, "on_each_pair's_order": {"agree": 3, "disagree": 0}, "mean_difference": 0.0167, "mean_absolute_difference_as_percent_of_the_mean_size": 13.5, "mean_absolute_difference_in_changes_between_members_as_percent_of_their_mean_size": 3.7}, "PBEsol against r²SCAN": {"on_each_member's_sign": {"agree": 1, "disagree": 0, "too_close_to_tell": 2}, "on_each_pair's_order": {"agree": 2, "disagree": 0, "too_close_to_tell": 1}, "mean_difference": -0.00333, "mean_absolute_difference_as_percent_of_the_mean_size": 8.1, "mean_absolute_difference_in_changes_between_members_as_percent_of_their_mean_size": 11.1}}}]}